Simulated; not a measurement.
{"formula": "Ca2CdAs2", "space_group": "Cmc2_1", "property": "dielectric response", "method": {"name": "r²SCAN perturbation theory for the field, and r²SCAN+rVV10 finite displacements for the vibrations, at 0 K", "program": "dft", "known_error": "In our tests against measurements, in r²SCAN, electronic permittivities of main-group and closed-shell compounds were typically 4% too high (65 crystals), and static ones under 20 were 4% off (85, mostly measured at room temperature)."}, "notes": ["In our tests on crystals that have gaps under 1.5 eV and no Pb or Bi, the electronic permittivity was up to 40% off.", "The indices and the reflectance, at normal incidence, hold well below the gap and above the vibrations, and the polarisability is by Clausius and Mossotti's relation. A single permittivity is a mean over directions, and the single index and the reflectance follow from the mean electronic permittivity. The principal indices are listed lowest first, and the birefringence is their spread.", "Tensors have x along a and y in the plane of a and b, and a Born tensor is that of the atom at its site's listed position, with a row for each direction of the field. An element's sites are numbered in the structure's order.", "The listed frequencies are harmonic, at Γ and transverse, with each degenerate set given once. Stability away from Γ wasn't calculated.", "The static permittivity is for a cell that keeps its shape, so it leaves out any part from a piezoelectric strain.", "The remaining notes are on the crystal's structure and ground state.", "The gap in r²SCAN+rVV10 is typically 20 to 30% too narrow, by our tests."], "caution": "Some of these results are doubtful; see the notes after them.", "structure": {"cell": {"a": 4.298, "b": 16.37, "c": 7.125}, "sites": [["Ca", "4a", 0, 0.0327, 0], ["Ca", "4a", 0, 0.2001, 0.3433], ["Cd", "4a", 0, 0.4015, 0.1643], ["As", "4a", 0, 0.1807, 0.7708], ["As", "4a", 0, 0.4356, 0.7879]], "relaxed_in": "r²SCAN+rVV10", "starting_structure": "a measured one from the Crystallography Open Database"}, "values": {"static_permittivity": 16.9, "electronic_permittivity": 9.22, "ionic_permittivity": 7.67, "refractive_index": 3.04, "principal_refractive_indices": [2.991, 3.035, 3.082], "birefringence": 0.091, "reflectance_below_the_gap": 0.254, "electronic_polarisability_Å3_per_formula_unit": 21.9, "static_permittivity_tensor": [[15.6, 0, 0], [0, 17.2, 0], [0, 0, 17.9]], "electronic_permittivity_tensor": [[9.21, 0, 0], [0, 9.5, 0], [0, 0, 8.95]], "born_charges_e": [{"site": "Ca1", "mean": 2.0, "tensor": [[2.32, 0, 0], [0, 1.42, -0.15], [0, -0.14, 2.25]]}, {"site": "Ca2", "mean": 2.48, "tensor": [[2.39, 0, 0], [0, 3.16, -0.33], [0, -0.5, 1.88]]}, {"site": "Cd", "mean": 1.68, "tensor": [[1.8, 0, 0], [0, 1.58, -0.14], [0, 0.18, 1.67]]}, {"site": "As1", "mean": -3.09, "tensor": [[-3.32, 0, 0], [0, -3.31, -0.24], [0, -0.05, -2.64]]}, {"site": "As2", "mean": -3.06, "tensor": [[-3.19, 0, 0], [0, -2.84, 0.5], [0, 0.16, -3.16]]}], "infrared_active_frequencies_cm-1": [71, 78, 95, 101, 103, 106, 119, 128, 136, 147, 150, 164, 166, 184, 186, 188, 190, 193, 206, 215, 217, 249], "permittivity_that_each_adds": [0.64, 0.05, 0.16, 0.01, 0.28, 0.2, 0.0, 0.35, 0.0, 0.32, 0.93, 0.31, 0.01, 0.61, 0.89, 0.46, 0.39, 1.34, 0.59, 0.06, 0.02, 0.04], "other_optical_frequencies_cm-1": [81, 117, 146, 166, 205], "highest_polar_longitudinal_frequency_cm-1": 254}, "ground_state": {"method": "r²SCAN+rVV10", "program": "dft", "energy_above_hull_meV_per_atom": 0, "magnetic_order": "none"}, "notes_on_the_results": {"notes": ["The least direct gap is only 1.36 eV in r²SCAN+rVV10, whose gaps are usually too narrow, so the electronic permittivity and the figures that grow with it may be too large. In our tests r²SCAN's ε∞ was 7% above measurement in GaAs, but 29% in Cu₂O, whose band edge has d states.", "Of the 7.67 that the ions add to the mean permittivity, 1.34 comes from the vibration at 193 cm⁻¹ (kinetic energy 72% Ca and 26% As), 0.93 from that at 150 cm⁻¹ (67% As and 26% Ca) and 0.89 from that at 186 cm⁻¹ (55% Ca and 45% As). The lowest vibration that adds 0.1 or more is at 71 cm⁻¹ (63% Cd and 31% As), and adds 0.64. The polar vibrations' mean frequency, weighted by what each adds and taken over inverse squares, is 137 cm⁻¹.", "The lowest optical vibration's kinetic energy is 63% Cd and 31% As, and the highest one's 93% Ca."]}, "run_times": {"this_property": ["r²SCAN+rVV10 finite-difference Γ-point phonons with their ground state (10 atoms, 120 k-points): 90 s on 16 vCPUs (AMD EPYC).", "r²SCAN DFPT permittivity and Born charges with their ground state (10 atoms, 120 k-points, further k-points of its own for the field's response): 37 s on 16 vCPUs (AMD EPYC).", "Together these used 34 vCPU-minutes."]}}